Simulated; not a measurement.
{"formula": "Hg2Sb2O7", "space_group": "Fd-3m", "property": "electronic permittivity and Born charges", "method": {"name": "HSE06 perturbation theory, with the ions held, on the structure from r²SCAN", "program": "dft", "known_error": "In our tests of HSE06 on 19 crystals without moments, the electronic permittivity was typically 2% from the measured one, and at worst 35% too low."}, "notes": ["The indices and the reflectance, at normal incidence, hold well below the gap and above the vibrations, and the polarisability is by Clausius and Mossotti's relation.", "Tensors have x along a and y in the plane of a and b, and a Born tensor is that of the atom at its site's listed position, with a row for each direction of the field. An element's sites are numbered in the structure's order.", "The structure's stability wasn't tested in HSE06.", "The values leave out spin–orbit coupling.", "The remaining notes are on the crystal's structure and ground state.", "With spin–orbit coupling a gap in r²SCAN is usually too narrow, so it needn't be nearer the real one than the gap without."], "caution": "Some of these results are doubtful; see the notes after them.", "values": {"electronic_permittivity": 4.54, "refractive_index": 2.13, "principal_refractive_indices": [2.13, 2.13, 2.13], "birefringence": 0.0, "reflectance_below_the_gap": 0.13, "electronic_polarisability_Å3_per_formula_unit": 18.1, "electronic_permittivity_tensor": [[4.54, 0, 0], [0, 4.54, 0], [0, 0, 4.54]], "born_charges_e": [{"site": "Hg", "mean": 2.61, "tensor": [[2.61, 0.22, 0.22], [0.22, 2.61, 0.22], [0.22, 0.22, 2.61]]}, {"site": "Sb", "mean": 5.21}, {"site": "O1", "mean": -1.99}, {"site": "O2", "mean": -2.27, "tensor": [[-2.05, 0, 0], [0, -2.38, -0.75], [0, -0.75, -2.38]]}]}, "structure": {"origin_choice": 2, "cell": {"a": 10.397}, "sites": [["Hg", "16c", 0, 0, 0], ["Sb", "16d", 0.5, 0.5, 0.5], ["O", "8a", 0.125, 0.125, 0.125], ["O", "48f", 0.4301, 0.125, 0.125]], "relaxed_in": "r²SCAN", "starting_structure": "a calculated one from the Materials Project"}, "ground_state": {"method": "r²SCAN", "program": "dft", "energy_above_hull_meV_per_atom": 0, "magnetic_order": "none"}, "notes_on_the_results": {"notes": ["Where the gap without exact exchange is narrow or closed, as it is here, HSE06's electronic permittivity can be far off.", "The remaining notes are on the crystal's structure and ground state.", "At its size, the gap in r²SCAN is typically 20 to 40% too narrow, by our tests, and can be under half the real one."]}, "run_times": {"this_property": ["HSE06 single point (22 atoms, 3×3×3 k-mesh): 17 s on 16 vCPUs (AMD EPYC).", "HSE06 DFPT permittivity and Born charges with their ground state (22 atoms, 3×3×3 k-mesh, 6×6×6 k-mesh for the field's response in a reduced basis, 2×2×2 k-mesh for the exact exchange in that response): 8.8 min on 32 vCPUs (AMD EPYC).", "Together these used 4.8 vCPU-hours."]}}